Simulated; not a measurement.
{"formula": "Mg3Pt2Zn", "space_group": "Pnma", "property": "relaxed structure and formation energy", "method": {"name": "r²SCAN", "program": "our DFT code", "known_error": "On alloys and other crystals with few anions or none in our tests, it missed measured formation enthalpies by 0.05 eV per atom and volumes by 1.5% on average. Its competing phases and elements may have used any of our builds. Put on one zero, their energies agreed within 0.13 meV per atom in nine of ten, but about one magnetic run in fifty ended in another state."}, "notes": ["A learned potential took the relaxation's first steps, and DFT finished it. No distortion of lower symmetry was looked for, except any that an order of spins or orbitals brings, so the crystal may be unstable against one.", "The values with spin–orbit coupling rest on a further run, with no atom moved. All the others leave it out. In our tests on six compounds, our DFT code and VASP differed by 0.01 eV per atom on average in the coupling's effect on the formation energy.", "The hull is built from a list of measured and predicted phases of these elements, in the same method. Most of those were relaxed by a learned potential and then loosely by DFT, which in a few left the potential's cell as it was.", "In our tests the cohesive energies of 22 transition metals missed by 0.4 eV per atom on average, and a compound carries its elements' errors in proportion.", "The states at the Fermi level are averaged over about 0.1 eV.", "A label such as Mg1 counts that element's sites, in the structure's order.", "The formation energy is relative to hcp Mg, fcc Pt and hcp Zn.", "Our list of phases has no other structure of this formula, so none was compared."], "values": {"formation_energy_eV_per_atom": -0.689, "energy_above_hull_meV_per_atom": 29, "cohesive_energy_eV_per_atom": 3.68, "band_gap_eV": 0.0, "states_at_fermi_level_per_eV_per_atom": 0.3, "unenhanced_sommerfeld_coefficient_mJ_per_K2_per_mol_of_atoms": 0.72, "density_g_per_cm3": 8.71, "volume_Å3_per_atom": 16.79, "magnetic_order": "none", "formation_energy_with_spin_orbit_eV_per_atom": -0.664, "band_gap_with_spin_orbit_eV": 0.0, "states_at_fermi_level_with_spin_orbit_per_eV_per_atom": 0.31, "dimensions_of_bonding": 3, "is_polar": false, "nearest_neighbours_Å": {"Pt–Zn": 2.48, "Mg–Pt": 2.73, "Mg–Zn": 2.74}, "neighbours": {"Mg1": "5 Pt (2 at 2.73, 1 at 2.74 and 2 at 2.77 Å), 1 Zn at 2.93 Å and 7 Mg at 3.03 to 3.31 Å", "Mg2": "5 Pt at 2.74 to 2.89 Å, 6 Mg at 2.87 to 3.31 Å and 2 Zn at 2.94 Å", "Mg3": "3 Zn (1 at 2.74 and 2 at 2.83 Å), 5 Pt (2 at 2.76, 2 at 2.80 and 1 at 3.23 Å) and 5 Mg at 2.87 to 3.27 Å", "Pt1": "1 Zn at 2.48 Å, 8 Mg at 2.73 to 2.89 Å and 1 Pt at 2.92 Å", "Pt2": "3 Zn (2 at 2.58 and 1 at 2.67 Å), 7 Mg (6 at 2.74 to 2.87 and 1 at 3.23 Å) and 1 Pt at 2.92 Å", "Zn": "4 Pt (1 at 2.48, 2 at 2.58 and 1 at 2.67 Å) and 6 Mg at 2.74 to 2.94 Å"}, "shortest_distances_of_other_pairs_Å": {"Zn–Zn": 3.32}, "lowest_mixture_of_other_formulas": [{"formula": "Mg3Pt2", "space_group": "C2/c", "share_of_atoms": 0.625, "formation_energy_eV_per_atom": -0.82, "structure_is_from": "our own calculations"}, {"formula": "Mg2PtZn3", "space_group": "R-3m", "share_of_atoms": 0.25, "formation_energy_eV_per_atom": -0.485, "structure_is_from": "Alexandria"}, {"formula": "MgPtZn", "space_group": "Imma", "share_of_atoms": 0.125, "formation_energy_eV_per_atom": -0.683, "structure_is_by_analogy": true}], "energy_above_that_mixture_meV_per_atom": 29}, "structure": {"cell": {"a": 10.36, "b": 4.262, "c": 9.128}, "sites": [["Mg", "4c", 0.0289, 0.25, 0.1183], ["Mg", "4c", 0.2134, 0.25, 0.8469], ["Mg", "4c", 0.3446, 0.25, 0.1242], ["Pt", "4c", 0.3152, 0.25, 0.5591], ["Pt", "4c", 0.4889, 0.25, 0.8109], ["Zn", "4c", 0.1053, 0.25, 0.4279]], "relaxed_in": "r²SCAN", "before_relaxation": {"source": "a calculated one from the Alexandria database", "space_group": "Pnma", "cell": {"a": 10.485, "b": 4.299, "c": 9.169}, "sites": [["Mg", "4c", 0.0293, 0.25, 0.1168], ["Mg", "4c", 0.2165, 0.25, 0.8482], ["Mg", "4c", 0.3433, 0.25, 0.1288], ["Pt", "4c", 0.315, 0.25, 0.5586], ["Pt", "4c", 0.4912, 0.25, 0.8075], ["Zn", "4c", 0.1037, 0.25, 0.4287]]}}, "notes_on_the_results": {"notes": ["The relaxed crystal is itself among the listed phases, one from Alexandria.", "No lower state came from starting with parallel spins."]}, "run_times": {"relaxation_and_ground_state": ["The learned potential PET-MAD, first guess at the structure, which DFT may not use (24 atoms): 16 s on 4 vCPUs (AMD EPYC).", "Our DFT code, r²SCAN single point, 2 runs (24 atoms): 31 s (84 k-points, light settings) and 41 s (24 k-points, spin-polarised) on 4 vCPUs (Intel Xeon).", "Our DFT code, r²SCAN single point, 3 runs (24 atoms): from 28 s (84 k-points, spin-polarised, light settings) to 33 s (216 k-points) on 16 vCPUs (Intel Xeon), summing to 92 s.", "Our DFT code, r²SCAN relaxation, 2 runs (24 atoms, 5 steps): 36 s (96 k-points) and 45 s (216 k-points) on 16 vCPUs (Intel Xeon).", "Our DFT code, r²SCAN single point with band energies (24 atoms, 126 k-points, bands at 135 k-points): 46 s on 16 vCPUs (Intel Xeon).", "Our DFT code, r²SCAN single point with density of states (24 atoms, 72 k-points, 576-point k-mesh for the density of states): 42 s on 16 vCPUs (Intel Xeon).", "Our DFT code, r²SCAN+SOC single point with density of states (24 atoms, 72 k-points, 576-point k-mesh for the density of states): 2.9 min on 16 vCPUs (Intel Xeon).", "Together these used 2.0 vCPU-hours."]}}